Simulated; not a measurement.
{"formula": "YAu4Ga", "space_group": "P2/m", "property": "Mössbauer parameters", "of": {"nucleus": "197Au"}, "method": {"name": "r²SCAN", "program": "dft", "known_error": "Those of linear gold(I) were 11 to 38% too small, and those of square-planar gold(III) up to 1.9 mm/s off, most of all where the measured one is near zero."}, "notes": ["Spin–orbit coupling is left out, which can move the gradients at and beside Au. In our tests it moved some heavy elements' by next to nothing, and Bi's in Bi₂Se₃ by over half.", "The line was fitted to shifts from −1.47 to +2.45 mm/s, so one outside that range may be further off."], "caution": "Some of these results are doubtful; see the notes after them.", "values": {"sites": {"Au1": {"isomer_shift_mm_per_s": null, "quadrupole_splitting_mm_per_s": -0.28, "Vzz_1e21_V_per_m2": -2.54, "asymmetry": 0.48, "Vzz_axis": "along c"}, "Au2": {"isomer_shift_mm_per_s": null, "quadrupole_splitting_mm_per_s": -0.96, "Vzz_1e21_V_per_m2": -9.05, "asymmetry": 0.07, "Vzz_axis": "towards a neighbouring Au"}}}, "structure": {"cell": {"a": 3.678, "b": 3.696, "c": 8.712, "beta": 98.44}, "sites": [["Y", "1a", 0, 0, 0], ["Au", "2m", 0.0999, 0, 0.3466], ["Au", "2n", 0.4352, 0.5, 0.8177], ["Ga", "1h", 0.5, 0.5, 0.5]], "relaxed_in": "r²SCAN", "starting_structure": "a calculated one from the Alexandria database"}, "ground_state": {"method": "r²SCAN", "program": "dft", "energy_above_hull_meV_per_atom": 105, "magnetic_order": "none"}, "notes_on_the_results": {"notes": ["The parameters are for atoms at rest. Velocities are for the γ ray of 77.3 keV. The splitting has the sign of eQVzz, for the ground level's tabulated quadrupole moment Q of +547 mb (Stone, IAEA, INDC(NDS)-0833, 2021). A site's number counts its element's sites in the structure's order.", "At Au1 the isomer shift comes out as +2.99 mm/s.", "At Au1, a coarser mesh of k-points changes the quadrupole splitting by 0.05 mm/s.", "At Au2 the isomer shift comes out as +4.32 mm/s.", "By Löwdin's projections in the DFT code, Au1's d orbitals hold 9.66 electrons, and dxy + dx²−y² − (dxz + dyz)/2 − dz² is +0.01, with z along the axis of Vzz; Au2's d orbitals hold 9.63 electrons, and dxy + dx²−y² − (dxz + dyz)/2 − dz² is +0.02, with z along the axis of Vzz. These counts move charge from anions to cations, so they compare only between sites with like neighbours, and to about 0.03 electron. A positive imbalance makes Vzz more positive, but uneven p orbitals, which aren't counted, often outweigh it.", "The isomer shift is against a source in Pt, from the density at the nucleus by a straight line that is fitted to the measured shifts of 12 sites. It misses those by nearly a fifth of their range, so the shift isn't given as a value."]}, "run_times": {"this_property": ["r²SCAN single point with electric field gradients (6 atoms, 3,388 k-points): 30 s on 16 vCPUs (Intel Xeon).", "r²SCAN single point with electric field gradients on a coarser k-mesh as a check (6 atoms, 1,680 k-points): 71 s on 4 vCPUs (Intel Xeon).", "r²SCAN single point (6 atoms, 770 k-points): 27 s on 4 vCPUs (AMD EPYC).", "Together these used 15 vCPU-minutes."]}}